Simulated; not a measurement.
{"fragment": "CH2OH", "formula": "CH3O", "covered_by": "PF3*, 3 in the cell, or 3.0 a nm²", "face": "Rh(111)", "about": "Part of a network of reactions for the thermal atomic layer deposition of Rh on itself. The slab was cut from the crystal at rev-vdW-DF2's lattice (a = 3.811 Å), and is 6.6 Å thick, with its lowest 50% of atoms held. In rev-vdW-DF2's tests of this slab with Cl, CO and an adatom, a finer k-mesh than the energies' moved an energy of adsorption by up to 0.01 eV (0.6%), a wider cell (where the site was the same) by 0.04 eV (2.1%), and more held layers by 0.06 eV (3.0%), where the percentages are of those energies' mean size. The clean slab has no moment in rev-vdW-DF2, but r²SCAN+rVV10 has a magnetic state that is 3 meV an atom lower, which isn't used.", "method": "Plane-wave PAW DFT in our DFT code. rev-vdW-DF2 made the structures and vibrations, from starts that learned potentials proposed, and r²SCAN+rVV10, optB88-vdW and RPBE are single points on those structures. optB88-vdW is close kin to rev-vdW-DF2, so their agreement shows little. RPBE has no dispersion, so it binds large fragments too weakly, to the slab and to each other. A star marks what is adsorbed. Energies are electronic, with no zero-point energy unless they say so. PET-MAD ran with D3 dispersion. The slab is Rh64, with its lowest 32 atoms held, in a cell of 1.01 nm² by 22.5 Å, with a dipole correction. Its k-mesh is 2×2 shifted for structures and 3×3 shifted for energies, which are extrapolated from a Gaussian smearing of 0.2 eV. Each energy had a search for lower electronic states. rev-vdW-DF2's also tested for a magnet, and the other methods have spin only where it found one. In a bond or a structure the slab's atoms are marked (s) and the layer's (l), and z is from the slab's highest atom under the layer alone. Atoms count as bonded within 1.22 times the sum of their covalent radii plus 0.1 Å, and hollows of different stacking aren't told apart. Wavenumbers are with the slab held still, so by the reduced mass the stretch of a bond to one of its atoms is too low, by up to about half where that atom is much the lighter. The layer is held still too, so the stretch of a heavy atom's bond to one of its light atoms can be several times too low. The layer's copies are spectators, and whatever the equation names is added to them. Every structure has that same count, which stay whole on the slab but are arranged anew, and its energy is taken against the layer alone, as its own search arranged it, which needn't be the lowest way. What is added can squeeze the spectators into the rest of a small cell, which can cost more than on a wide face at this coverage. Only a metal atom that is added, bare or in a complex, may bond to spectators, and not if one of its ligands is their like. Any other bond to one counts as another species, and so as another step. Whether such a layer would form, or last at a process's temperature, isn't tested here.", "the_layer_alone_in_rev-vdW-DF2": {"copies_by_their_bonds": {"P to 1 Rh": 3}}, "known_errors": ["Against 9 binding energies of H, O and small molecules on Ru, Rh and Ir, derived from measurements, the mean absolute error was 0.33 eV (29% of the mean size) in rev-vdW-DF2, 0.49 (43%) in r²SCAN+rVV10, 0.33 (29%) in optB88-vdW and 0.29 (25%) in RPBE. In rev-vdW-DF2, all of them were too strong. RPBE's error is mostly that of NH₃ and two alkanes, which it binds too weakly or not at all. In rev-vdW-DF2, 7 differences between them of over 0.2 eV (0.61 on average) were 25% off, and 100% had the right sign. So rev-vdW-DF2 missed our pass mark (0.2 eV and 25%, with differences under 50% off and 85% right in sign). Trends between faces are barely tested. No measured case had a halogen, a precursor or a large ligand, or was on Mo or a compound.", "That check is of clean faces. Among spectators only two values were checked, water's binding among O on Ru and CO's barrier to burning among O on Rh (with 0.44 of a layer, against the measured 0.5), and the mean absolute error was 0.18 eV (20% of the mean size) in rev-vdW-DF2, 0.33 (37%) in r²SCAN+rVV10, 0.18 (21%) in optB88-vdW and 0.27 (30%) in RPBE. These are too few for a pass.", "A lower arrangement may exist. A fragment that is no step's reactant has seldom had such a start.", "Of 161 random states and tops on covered faces, a search twice as long from another seed found one lower by over 0.1 eV for 29 (18%), by 1.12 eV at most, and only a higher one for 25. It found one for 1 of the 2 that had none.", "In 14 random cases with no spin in the narrower cells, VASP's r²SCAN+rVV10 gave the saddles' heights over their two ends within 0.008 eV of this program's on average (1.0% of their mean size), and 0.04 eV at worst."], "search": "The learned potential PET-MAD relaxed 72 starts, and then 32 changes to the lowest. Some were set aside, as it broke up (4 starts). Another learned potential relaxed the lowest again. DFT relaxed 5 of the proposed structures.", "reaction": "CH4(g) + H2O(g) → CH2OH* + 1.5 H2(g)", "its_energy_eV": {"covered": {"rev-vdW-DF2": 0.8, "r²SCAN+rVV10": 0.76, "optB88-vdW": 0.73, "RPBE": 1.75, "range": "1.02 eV, 101% of their mean size (0.07 eV without RPBE)", "signs": "agree"}, "clean": {"rev-vdW-DF2": 0.9, "r²SCAN+rVV10": 0.87, "optB88-vdW": 0.87, "RPBE": 1.75}}, "rise_from_the_clean_face_eV": {"rev-vdW-DF2": -0.11, "r²SCAN+rVV10": -0.11, "optB88-vdW": -0.15, "RPBE": 0.0, "range": "0.15 eV, of values near zero (0.04 eV without RPBE)", "signs": "too near zero to tell"}, "in_rev-vdW-DF2": {"bonded": "C to 1 Rh; O to 1 Rh", "bonded_on_the_clean_face": "C to 1 Rh; O to 1 Rh", "bonds_to_the_slab_Å": {"C1–Rh(s)": [2.06], "O4–Rh(s)": [2.24]}, "own_bonds_Å": {"C1–H2": 1.1, "C1–H3": 1.1, "C1–O4": 1.46, "O4–H5": 0.98}, "bader_charge_e": -0.03, "bader_charges_e": {"C1": 0.29, "H2": 0.04, "H3": 0.05, "O4": -1.01, "H5": 0.58}, "work_function_eV": {"the_layer_alone": 5.61, "with_it": 5.29}, "wavenumbers_cm-1": "109 146 158 290 498 564 642 836 1067 1128 1282 1388 2944 3023 3543", "to_the_nearest_spectators_Å": ["H5–F(l) 2.28", "H3–F(l) 2.98", "O4–P(l) 3.46"], "structure_Å": "C1 0.00 0.00 1.93; H2 -0.45 -0.84 2.48; H3 0.97 0.29 2.35; O4 -0.85 1.17 2.04; H5 -1.76 0.89 2.28; Rh(s) 0.26 -0.53 -0.05; Rh(s) -1.07 1.77 -0.12; F(l) -3.67 -0.21 2.87; F(l) 2.17 2.97 2.90; P(l) -2.46 4.23 2.13"}, "run_times": ["a search for a fragment's layers with the learned potential PET-MAD (96 atoms): 1,648 s on 16 vCPUs (AMD EPYC).", "anneals by molecular dynamics, and relaxations with a learned potential, and not DFT (76 atoms): 96 s on one shared H100.", "relaxations with a learned potential, and not DFT, 2 runs (76 to 81 atoms): 1 s each on one shared H100.", "rev-vdW-DF2 relaxation of a slab in our DFT code, 9 runs (76 to 81 atoms): 57 to 184 s each on 16 vCPUs (AMD EPYC).", "rev-vdW-DF2 single point on a slab in our DFT code, with a search for lower electronic states, 3 runs (76 to 81 atoms): 48 to 551 s each on 16 vCPUs (AMD EPYC, Intel Xeon).", "a search for a fragment's poses with the learned potential PET-MAD (69 atoms): 173 s on 16 vCPUs (AMD EPYC).", "a search for a fragment's poses among spectators with the learned potential PET-MAD (81 atoms): 522 s on 16 vCPUs (Intel Xeon).", "r²SCAN+rVV10 single point on a slab in our DFT code, with a search for lower electronic states, 2 runs (76 to 81 atoms): 117 to 140 s each on 16 vCPUs (AMD EPYC).", "optB88-vdW single point on a slab in our DFT code, with a search for lower electronic states, 2 runs (76 to 81 atoms): 39 to 235 s each on 16 vCPUs (AMD EPYC, Intel Xeon).", "RPBE single point on a slab in our DFT code, with a search for lower electronic states, 2 runs (76 to 81 atoms): 44 to 47 s each on 16 vCPUs (AMD EPYC).", "rev-vdW-DF2 force constants of an adsorbate by finite differences in our DFT code (81 atoms): 354 s on 16 vCPUs (AMD EPYC)."]}